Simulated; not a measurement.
{"formula": "BaNb2O6", "space_group": "Pbam", "property": "point defect", "of": {"defect": "interstitial Ba"}, "method": {"name": "HSE06 supercell at one k-point, with the atoms held where r²SCAN left them after a search in PBEsol, and corrected for its size", "program": "VASP 6.6.1, with our DFT code for the band gap and the permittivities, and pydefect 0.10.1 for the correction", "known_error": "This sort of defect wasn't checked systematically, but donors' levels deeper than 0.1 eV were 0.3 eV from measured ones on average, and anion vacancies' 0.5 eV."}, "notes": ["Only its likeliest places were calculated, so a lower one may have been missed. Only the nearest neighbours are listed, so longer bonds may be left out.", "In such a compound of Nb, HSE06's gap may be too wide as well as too narrow, and the levels' depths err with it.", "The remaining notes are on the crystal's structure and ground state.", "A measured crystal that otherwise matches it is reported with a distortion to a lower symmetry, which the calculated one lacks.", "In a wide-gap oxide of Ti, V, Nb, Ta, Mo or W, the gap in r²SCAN is typically 0 to 15% below the measured edge of absorption, by our tests."], "caution": "Some of these results are doubtful; see the notes after them.", "values": {"host_band_gap_eV": 4.08, "stable_charges": null, "transition_levels": [{"charges": "+2/+1", "above_valence_band_eV": null, "below_conduction_band_eV": null}, {"charges": "+1/0", "above_valence_band_eV": null, "below_conduction_band_eV": null}]}, "structure": {"cell": {"a": 6.13, "b": 10.47, "c": 3.897}, "sites": [["Ba", "2a", 0, 0, 0], ["Nb", "4h", 0.0447, 0.3483, 0.5], ["O", "4g", 0.0925, 0.3483, 0], ["O", "4h", 0.1136, 0.8048, 0.5], ["O", "4h", 0.1955, 0.5397, 0.5]], "relaxed_in": "r²SCAN", "starting_structure": "a measured one from the Crystallography Open Database"}, "ground_state": {"method": "r²SCAN", "program": "our DFT code", "energy_above_hull_meV_per_atom": 0, "magnetic_order": "none"}, "notes_on_the_results": {"notes": ["Charges from +2 to 0 were calculated, in a supercell of 72 atoms whose images lie 9.9 Å apart. There, at one mean-value k-point, away from Γ, VASP relaxed five defect structures with PBEsol, and then, with r²SCAN, the best at each charge that the defect held. A relaxation stops, often at its first step in the second functional, once it is predicted to gain under 4 meV more in the first or 8 meV in the second, and that gain is counted. One that runs out of steps may have up to 50 meV left. The size correction (after Kumagai and Oba) uses a static permittivity of 17 to over 200 by axis.", "VASP then ran HSE06 on two of the defect's structures and on the perfect cell, with the atoms held. Those are the states that were stable in r²SCAN or might become so, and the hybrid hasn't tested any other charge. The valence-band top is the perfect cell's highest level, moved by r²SCAN's step from its k-point to the true top, and the gap of 4.1 eV is HSE06's by our DFT code.", "As the Fermi level rises through the gap, the defect's charge seems to go from +2 to +1, then 0. (+2/+1) isn't settled: at a charge of +1, the study in r²SCAN, with self-interaction taken out, traps its electron, and the hybrid binds it less than that study does, and by under 0.6 eV if at all, on a structure from that study. (+1/0) isn't settled: at a charge of +1, the study in r²SCAN, with self-interaction taken out, traps its electron, and the hybrid binds it less than that study does, and by under 0.6 eV if at all, on a structure from that study. It isn't known whether the defect can turn negative.", "Counting from the valence-band top, the study from r²SCAN's energies, in the same gap, has (+2/+1) at 3.72 eV; (+1/0) not settled. That study's energy at a charge of +1 isn't plain r²SCAN's, whose self-interaction tends to spread a carrier. The trapped electron's energy is taken from its orbital, as calculated in the same structure without that carrier. Not all of that study's levels are settled.", "At a charge of +2, it has 9 O at 2.55 to 3.00 Å and 1 Ba at 3.07 Å, and one Ba atom has moved 1.5 Å away from it.", "With self-interaction taken out, the study in r²SCAN traps an electron 0.36 eV from the conduction-band bottom, at a charge of +1. Methods can differ by half an eV or more on such a carrier, even on one structure.", "These further numbers aren't settled. A state at a charge of +1 isn't counted, since a carrier is bound less than in r²SCAN with its self-interaction taken out. If it is counted, then by HSE06's own states, at +2 and +1, (+2/+1) lies 0.28 eV below the conduction-band bottom.", "The remaining notes are on the crystal's structure and ground state.", "The crystal's relaxation began in space group P2_1/c with 18 atoms in the primitive cell, and ended within 0.03 Å of the higher symmetry of space group Pbam."]}, "run_times": {"this_property": ["Our DFT code, r²SCAN single point (18 atoms, 36 k-points): 12 s on 4 vCPUs (AMD EPYC).", "Our DFT code, r²SCAN single point (18 atoms, 150 k-points): 9 s on 16 vCPUs (AMD EPYC).", "Our DFT code, HSE06 single point with band energies (18 atoms, 30 k-points, bands at 3 k-points): 81 s on 16 vCPUs (Intel Xeon).", "Our DFT code, r²SCAN single point with band energies (18 atoms, 84 k-points, bands at 4 k-points): 15 s on 4 vCPUs (AMD EPYC).", "Our DFT code, r²SCAN DFPT Γ-point phonons, permittivity and Born charges with their ground state (18 atoms, 36 k-points, 36-point k-mesh for the density and further k-points of its own for the field's response): 37 s on 16 vCPUs (AMD EPYC).", "Our DFT code, r²SCAN DFPT Γ-point phonons with their ground state (18 atoms, 150 k-points): 2.1 min on 16 vCPUs (Intel Xeon).", "pydefect, finite-size charge corrections, 13 runs: 2 to 13 s each on 4 vCPUs, summing to 56 s.", "Its runs, timed or not, include those on the perfect crystal, and the semilocal search for the defect's structures."]}}